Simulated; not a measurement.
{"formula": "FrNaCl2", "space_group": "P4/nmm", "property": "spin–orbit splittings at the band edges", "method": {"name": "r²SCAN with spin–orbit coupling", "program": "dft", "known_error": "In our tests on 11 semiconductors with no atom heavier than tellurium, r²SCAN's split-off energies were typically 5% under the measured ones (in Carrier and Wei, arXiv:cond-mat/0403409), while its gaps are usually too narrow, and its spin splittings have had only one test against measurement (Sakano et al., arXiv:1205.3005)."}, "notes": ["The bands, and so the gap, were made self-consistent with spin–orbit coupling, with no atom moved.", "The crystal has an inversion, which with time reversal keeps every level twofold, so no band's spins are split.", "The remaining notes are on the crystal's structure and ground state.", "Nearly all the compounds of Fr from which the hull is built are copies of like elements' compounds, so a missing competing phase is likelier than usual.", "The gap of a halide in r²SCAN+rVV10 is typically 25 to 35% too narrow, by our tests."], "structure": {"origin_choice": 2, "cell": {"a": 5.131, "c": 9.939}, "sites": [["Fr", "2c", 0.25, 0.25, 0.3047], ["Na", "2c", 0.25, 0.25, 0.9155], ["Cl", "2a", 0.75, 0.25, 0], ["Cl", "2c", 0.25, 0.25, 0.6522]], "relaxed_in": "r²SCAN+rVV10", "starting_structure": "a guess, made by putting other elements into another crystal's structure, with its cell estimated from like compounds, by learned potentials and a fit to DFT's volumes"}, "values": {"r²SCAN_gap_without_the_coupling_eV": 5.33, "r²SCAN_gap_with_the_coupling_eV": 5.25, "valence_top_at": "Z", "conduction_bottom_at": "Γ", "valence_spin_splitting_meV": 0, "valence_spin_splitting_coefficient_α_eV_Å": 0, "conduction_spin_splitting_meV": 0, "conduction_spin_splitting_coefficient_α_eV_Å": 0}, "ground_state": {"method": "r²SCAN+rVV10", "program": "dft", "energy_above_hull_meV_per_atom": 39, "magnetic_order": "none"}, "notes_on_the_results": {"notes": ["Without the coupling, neither edge is a threefold level that lies clear of the other bands, so no split-off energy is given."]}, "run_times": {"this_property": ["r²SCAN single point, 2 runs (8 atoms): 10 s (75 k-points) and 21 s (150 k-points) on 4 vCPUs (Intel Xeon).", "r²SCAN single point with band energies, 2 runs (8 atoms, 75 k-points): 18 s (bands at 44 k-points) and 18 s (bands at 10 k-points) on 4 vCPUs (Intel Xeon).", "r²SCAN+SOC single point with band energies (8 atoms, 75 k-points, with a search for the band edges over many further k-points): 1.9 min on 16 vCPUs (Intel Xeon).", "Together these used 36 vCPU-minutes."]}}